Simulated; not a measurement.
{"formula": "CuGaAl4", "space_group": "I4_1/amd", "property": "optical response and colour of a metal", "method": {"name": "r²SCAN", "program": "dft", "known_error": "In our tests on 21 metals, its reflectance near 633 nm missed the measured one by 4 percentage points in the median, but by 19 to 28 in copper, TiN and AuAl₂, and in an earlier test by 38 in VN."}, "notes": ["The spectrum is that of independent particles, without local fields or spin–orbit coupling. The free electrons' damping isn't calculated, but taken as 0.1 eV. The transitions between bands are smeared by 0.1 eV, and their lifetimes, which would smooth peaks and dips, are left out.", "A reflectance is a flat surface's at normal incidence, and the colour is that of its mirror reflection in daylight. They and ε are means over polarisations. The film is free-standing and has that mean ε, and the sunlight is AM1.5G. The sphere is far smaller than the wavelength, and a value for a range is a mean over photon energy. The dip is the lowest clear local minimum from 390 to 750 nm, and its place is only rough.", "The lowest plasmon is taken as the first energy at which ε₁ rises through zero with an ε₂ under 2, or under 5 if that zero is sharp. The strongest peak of energy loss can lie far higher. Over 8 eV ε₁ often grazes zero, so the plasmon can be many eV wide, and another zero could have counted. Its energy hasn't been tested against measurement."], "values": {"unscreened_plasma_energy_of_free_electrons_eV": 5.84, "least_unscreened_plasma_energy_over_polarisations_eV": 5.58, "polarisation_of_plasmon_and_onset": "none, as they are those of the mean ε", "lowest_plasmon_eV": 15.23, "interband_onset_eV": null, "reflectance_percent": {"450 nm": 76, "550 nm": 65, "633 nm": 52, "650 nm": 50}, "permittivity_at_633_nm": {"ε1": 27, "ε2": 20}, "dip_in_reflectance": {"wavelength_nm": 720, "reflectance_percent": 44}, "interband_ε2": {"0.5 eV": 23, "0.75 eV": 29, "1 eV": 12, "1.25 eV": 15, "1.5 eV": 20, "2 eV": 22, "3 eV": 23, "5 eV": 4.6}, "colour_CIELAB": {"L*": 84, "a*": -5, "b*": -10, "C*": 12}, "sunlight_absorbed_by_an_opaque_piece_percent": 38, "daylight_through_a_10_nm_film_percent": 8, "width_of_hyperbolic_range_eV": 0.0, "absorption_of_a_small_sphere_in_water_um2_per_um3": {"400 to 700 nm": 4.8, "700 to 1350 nm": 6.0}, "mean_interband_ε2_from_800_to_2500_nm": 20}, "structure": {"origin_choice": 2, "cell": {"a": 5.921, "c": 11.663}, "sites": [["Cu", "4a", 0, 0.75, 0.125], ["Ga", "4b", 0, 0.25, 0.375], ["Al", "16f", 0.2328, 0, 0]], "relaxed_in": "r²SCAN", "starting_structure": "a calculated one from the Alexandria database"}, "ground_state": {"method": "r²SCAN", "program": "dft", "energy_above_hull_meV_per_atom": 19, "magnetic_order": "none"}, "notes_on_the_results": {"notes": ["The free electrons' plasma energy is 5.84 eV (6.0 across c and 5.6 along c). The mean ε₁ first rises through zero at 1.16 eV, but with an ε₂ of 14 that is too damped to count as a plasmon. The lowest zero that is sharp, or has little loss, is the plasmon at 15.23 eV.", "Up to 8 eV, the mean ε₂ of the transitions between bands has local peaks of 21 at 1.4 eV and 70 at 2.4 eV. It is already over 1 at 0.3 eV, the lowest energy that is looked at, so no onset is given. A clear window, in which it stays under 1 just above the plasmon, is looked for only where the plasmon lies under 5 eV.", "At 633 nm, depending on the polarisation, it reflects 53% across c and 50% along c, a contrast of 2 points by the unrounded values.", "Between 0.5 and 5 eV, a small sphere of it in water absorbs with its most prominent peak at 1.12 eV, where its cross-section for each volume is 8.5 μm² per μm³ and ε is −1.1 + 13i for the polarisation that absorbs most. By 5 eV that cross-section has risen further, to 56. The sphere's plasmon needs ε₁ near −3.5 and a small ε₂.", "The remaining notes are on the crystal's structure and ground state.", "The crystal's relaxation began in space group Imma with 12 atoms in the primitive cell, and ended within 0.03 Å of the higher symmetry of space group I4_1/amd."]}, "run_times": {"this_property": ["r²SCAN single point with independent-particle optics (12 atoms, 288 k-points, 144-point k-mesh for the optics, 109 bands, k·p interpolation between the k-points): 62 s on 4 vCPUs (AMD EPYC)."]}}